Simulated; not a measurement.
{"series": "Light impurities in CoAl, between the sites", "what_changes": "the guest", "about": "These values are gathered from the members' own records, and the series may have further members that aren't given here. A pair of members is compared in the methods that have both. The methods disagree on it if two put it in opposite orders, each by more than any stated margin, and it's otherwise too close to tell if one is within that margin. Signs are counted likewise. A percentage is null where the mean size is within the margin. Agreement between methods doesn't show that they're right.", "quantities": [{"quantity": "the static solution energy from the guest's element, in eV", "methods_and_checks": ["Calculated in VASP, in an ideal crystal, at r²SCAN's structures, which began from learned potentials' searches. The other methods are single points. We found no sound measurement for this sort of guest and host, so these values are unchecked."], "members": [{"member": "He", "note": "The guest's element is taken as He gas. Its own record lists a doubt.", "r²SCAN": 5.89, "r²SCAN+rVV10": 5.88, "PBEsol": 5.36, "RPBE": 5.63}, {"member": "B", "note": "The guest's element is taken as α-rhombohedral B. Its own record lists a doubt.", "r²SCAN": 3.45, "r²SCAN+rVV10": 3.49, "PBEsol": 3.21, "RPBE": 3.0}, {"member": "C", "note": "The guest's element is taken as diamond, which is not its standard state. Its own record lists a doubt.", "r²SCAN": 3.78, "r²SCAN+rVV10": 3.81, "PBEsol": 3.48, "RPBE": 3.3}, {"member": "O", "note": "The guest's element is taken as O₂ gas. Its own record lists a doubt.", "r²SCAN": 0.15, "r²SCAN+rVV10": 0.05, "PBEsol": -0.1, "RPBE": 0.38}, {"member": "F", "note": "The guest's element is taken as F₂ gas. Its own record lists a doubt.", "r²SCAN": 1.44, "r²SCAN+rVV10": 1.38, "PBEsol": 1.29, "RPBE": 1.53}, {"member": "P", "note": "The guest's element is taken as P₂ gas, which is not its standard state. Its own record lists a doubt.", "r²SCAN": 5.37, "r²SCAN+rVV10": 5.25, "PBEsol": 4.32, "RPBE": 4.55}, {"member": "S", "note": "The guest's element is taken as S₂ gas, which is not its standard state. Its own record lists a doubt.", "r²SCAN": 5.41, "r²SCAN+rVV10": 5.27, "PBEsol": 4.32, "RPBE": 4.66}, {"member": "Cl", "note": "The guest's element is taken as Cl₂ gas. Its own record lists a doubt.", "r²SCAN": 7.7, "r²SCAN+rVV10": 7.57, "PBEsol": 6.71, "RPBE": 7.03}, {"member": "Ar", "note": "The guest's element is taken as Ar gas. Its own record lists a doubt.", "r²SCAN": 14.11, "r²SCAN+rVV10": 13.98, "PBEsol": 12.73, "RPBE": 13.21}, {"member": "Br", "note": "The guest's element is taken as Br₂ gas, which is not its standard state. Its own record lists a doubt.", "r²SCAN": 10.53, "r²SCAN+rVV10": 10.4, "PBEsol": 9.23, "RPBE": 9.47}, {"member": "I", "note": "The guest's element is taken as I₂ gas, which is not its standard state. In its lowest form the guest has taken a host atom's site, and pushed that atom out. Its own record lists a doubt.", "r²SCAN": 13.64, "r²SCAN+rVV10": 13.45, "PBEsol": 11.66, "RPBE": 12.01}], "agreement": {"margin": 0.03, "all methods": {"on_each_member's_sign": {"disagree": 1}, "on_each_pair's_order": {"agree": 54, "disagree": 0, "too_close_to_tell": 1}}, "r²SCAN+rVV10 against r²SCAN": {"on_each_member's_sign": {"agree": 11, "disagree": 0}, "on_each_pair's_order": {"agree": 54, "disagree": 0, "too_close_to_tell": 1}, "mean_difference": -0.0855, "mean_absolute_difference_as_percent_of_the_mean_size": 1.5, "mean_absolute_difference_in_changes_between_members_as_percent_of_their_mean_size": 1.6}, "PBEsol against r²SCAN": {"on_each_member's_sign": {"disagree": 1}, "on_each_pair's_order": {"agree": 54, "disagree": 0, "too_close_to_tell": 1}, "mean_difference": -0.842, "mean_absolute_difference_as_percent_of_the_mean_size": 13.0, "mean_absolute_difference_in_changes_between_members_as_percent_of_their_mean_size": 12.8}, "RPBE against r²SCAN": {"on_each_member's_sign": {"agree": 11, "disagree": 0}, "on_each_pair's_order": {"agree": 55, "disagree": 0}, "mean_difference": -0.609, "mean_absolute_difference_as_percent_of_the_mean_size": 10.3, "mean_absolute_difference_in_changes_between_members_as_percent_of_their_mean_size": 11.4}}}, {"quantity": "the static migration barrier in the easiest direction, in eV", "methods_and_checks": [{"for": ["He", "F", "P", "S", "Cl", "Ar", "Br", "I"], "about": "Calculated in VASP, in an ideal crystal, at r²SCAN's structures, which began from learned potentials' searches. The other methods are single points. We found no sound measurement for this sort of guest and host, so these values are unchecked."}, {"for": ["B", "C", "O"], "about": "Calculated in VASP, in an ideal crystal, at r²SCAN's structures, which began from learned potentials' searches. The other methods are single points. A check against measurements of B, C, N or O in compounds had too few cases for a verdict."}], "members": [{"member": "He", "note": "With vacancies in equilibrium, r²SCAN has at most about 10^-20 of the guests as interstitials at 400 °C. Its own record lists a doubt.", "r²SCAN": 0.28, "r²SCAN+rVV10": 0.29, "PBEsol": 0.32, "RPBE": 0.2}, {"member": "B", "note": "With vacancies in equilibrium, r²SCAN has at most about 10^-10 of the guests as interstitials at 400 °C. Its own record lists a doubt.", "r²SCAN": 0.85, "r²SCAN+rVV10": 0.85, "PBEsol": 0.61, "RPBE": 0.64}, {"member": "C", "note": "Its own record lists a doubt.", "r²SCAN": 0.69, "r²SCAN+rVV10": 0.69, "PBEsol": 0.65, "RPBE": 0.62}, {"member": "O", "note": "With vacancies in equilibrium, r²SCAN has at most about 10^-8 of the guests as interstitials at 400 °C. Its own record lists a doubt.", "r²SCAN": 0.45, "r²SCAN+rVV10": 0.46, "PBEsol": 0.38, "RPBE": 0.26}, {"member": "F", "note": "With vacancies in equilibrium, r²SCAN has at most about 10^-14 of the guests as interstitials at 400 °C. Its own record lists a doubt.", "r²SCAN": 0.22, "r²SCAN+rVV10": 0.23, "PBEsol": 0.25, "RPBE": 0.13}, {"member": "P", "note": "With vacancies in equilibrium, r²SCAN has at most about 10^-39 of the guests as interstitials at 400 °C. Its own record lists a doubt.", "r²SCAN": 0.21, "r²SCAN+rVV10": 0.2, "PBEsol": 0.21, "RPBE": 0.23}, {"member": "S", "note": "With vacancies in equilibrium, r²SCAN has at most about 10^-20 of the guests as interstitials at 400 °C. Its own record lists a doubt.", "r²SCAN": 0.58, "r²SCAN+rVV10": 0.58, "PBEsol": 0.6, "RPBE": 0.54}, {"member": "Cl", "note": "With vacancies in equilibrium, r²SCAN has at most about 10^-22 of the guests as interstitials at 400 °C. Its own record lists a doubt.", "r²SCAN": 0.31, "r²SCAN+rVV10": 0.31, "PBEsol": 0.31, "RPBE": 0.27}, {"member": "Ar", "note": "With vacancies in equilibrium, r²SCAN has at most about 10^-32 of the guests as interstitials at 400 °C. Its own record lists a doubt.", "r²SCAN": 0.27, "r²SCAN+rVV10": 0.27, "PBEsol": 0.26, "RPBE": 0.26}, {"member": "Br", "note": "With vacancies in equilibrium, r²SCAN has at most about 10^-33 of the guests as interstitials at 400 °C. Its own record lists a doubt.", "r²SCAN": 0.49, "r²SCAN+rVV10": 0.5, "PBEsol": 0.49, "RPBE": 0.43}, {"member": "I", "note": "In its lowest form the guest has taken a host atom's site, and pushed that atom out. With vacancies in equilibrium, r²SCAN has at most about 10^-52 of the guests as interstitials at 400 °C. Its own record lists a doubt.", "r²SCAN+rVV10": 0.89, "PBEsol": 1.09, "RPBE": 0.82}]}, {"quantity": "log₁₀ of a lone interstitial's diffusivity in m²/s, in the fastest direction at 400 °C, by transition-state theory with the guest's own vibrations", "methods_and_checks": [{"for": ["He", "F", "P", "S", "Cl", "Ar", "Br", "I"], "about": "Calculated in VASP, in an ideal crystal, at r²SCAN's structures, which began from learned potentials' searches. The other methods are single points. We found no sound measurement for this sort of guest and host, so these values are unchecked."}, {"for": ["B", "C", "O"], "about": "Calculated in VASP, in an ideal crystal, at r²SCAN's structures, which began from learned potentials' searches. The other methods are single points. A check against measurements of B, C, N or O in compounds had too few cases for a verdict."}], "members": [{"member": "He", "note": "With vacancies in equilibrium, r²SCAN has at most about 10^-20 of the guests as interstitials at 400 °C. Its own record lists a doubt.", "r²SCAN": -8.2, "r²SCAN+rVV10": -8.3, "PBEsol": -8.4, "RPBE": -7.5}, {"member": "B", "note": "With vacancies in equilibrium, r²SCAN has at most about 10^-10 of the guests as interstitials at 400 °C. Its own record lists a doubt.", "r²SCAN": -12.6, "r²SCAN+rVV10": -12.7, "PBEsol": -10.9, "RPBE": -11.0}, {"member": "C", "note": "Its own record lists a doubt.", "r²SCAN": -11.6, "r²SCAN+rVV10": -11.6, "PBEsol": -11.3, "RPBE": -11.0}, {"member": "O", "note": "With vacancies in equilibrium, r²SCAN has at most about 10^-8 of the guests as interstitials at 400 °C. Its own record lists a doubt.", "r²SCAN": -10.6, "r²SCAN+rVV10": -10.8, "PBEsol": -10.2, "RPBE": -9.3}, {"member": "F", "note": "With vacancies in equilibrium, r²SCAN has at most about 10^-14 of the guests as interstitials at 400 °C. Its own record lists a doubt.", "r²SCAN": -8.5, "r²SCAN+rVV10": -8.7, "PBEsol": -8.8, "RPBE": -7.9}, {"member": "P", "note": "With vacancies in equilibrium, r²SCAN has at most about 10^-39 of the guests as interstitials at 400 °C. Its own record lists a doubt.", "r²SCAN": -8.7, "r²SCAN+rVV10": -8.7, "PBEsol": -8.8, "RPBE": -9.0}, {"member": "S", "note": "With vacancies in equilibrium, r²SCAN has at most about 10^-20 of the guests as interstitials at 400 °C. Its own record lists a doubt.", "r²SCAN": -11.2, "r²SCAN+rVV10": -11.3, "PBEsol": -11.4, "RPBE": -10.9}, {"member": "Cl", "note": "With vacancies in equilibrium, r²SCAN has at most about 10^-22 of the guests as interstitials at 400 °C. Its own record lists a doubt.", "r²SCAN": -9.2, "r²SCAN+rVV10": -9.3, "PBEsol": -9.2, "RPBE": -9.0}, {"member": "Ar", "note": "With vacancies in equilibrium, r²SCAN has at most about 10^-32 of the guests as interstitials at 400 °C. Its own record lists a doubt.", "r²SCAN": -9.0, "r²SCAN+rVV10": -9.0, "PBEsol": -8.9, "RPBE": -8.9}, {"member": "Br", "note": "With vacancies in equilibrium, r²SCAN has at most about 10^-33 of the guests as interstitials at 400 °C. Its own record lists a doubt.", "r²SCAN": -10.8, "r²SCAN+rVV10": -10.8, "PBEsol": -10.8, "RPBE": -10.3}, {"member": "I", "note": "In its lowest form the guest has taken a host atom's site, and pushed that atom out. With vacancies in equilibrium, r²SCAN has at most about 10^-52 of the guests as interstitials at 400 °C. Its own record lists a doubt.", "r²SCAN+rVV10": -14.6, "PBEsol": -15.8, "RPBE": -13.8}]}]}